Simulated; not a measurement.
{"formula": "Cu3Si", "space_group": "Imm2", "property": "relaxed structure and formation energy", "method": {"name": "r²SCAN", "program": "dft", "known_error": "On alloys and other crystals with few anions or none in our tests, it missed measured formation enthalpies by 0.05 eV per atom and volumes by 1.5% on average. Its competing phases and elements may have used one too. Put on one zero, their energies agreed within 0.13 meV per atom in nine of ten, but about one magnetic run in fifty ended in another state."}, "notes": ["A learned potential took the relaxation's first steps, and DFT finished it. No distortion of lower symmetry was looked for, except any that an order of spins or orbitals brings, so the crystal may be unstable against one.", "The hull is built from a list of measured and predicted phases of these elements, in the same method. Most of those were relaxed by a learned potential and then loosely by DFT, which in a few left the potential's cell as it was.", "In our tests the cohesive energies of 22 transition metals missed by 0.4 eV per atom on average, and a compound carries its elements' errors in proportion.", "The states at the Fermi level are averaged over about 0.1 eV.", "A label such as Cu1 counts that element's sites, in the structure's order.", "The formation energy is relative to fcc Cu and diamond Si."], "values": {"formation_energy_eV_per_atom": -0.014, "energy_above_hull_meV_per_atom": 62, "cohesive_energy_eV_per_atom": 4.1, "band_gap_eV": 0.0, "states_at_fermi_level_per_eV_per_atom": 0.24, "unenhanced_sommerfeld_coefficient_mJ_per_K2_per_mol_of_atoms": 0.57, "density_g_per_cm3": 7.78, "volume_Å3_per_atom": 11.67, "magnetic_order": "none", "dimensions_of_bonding": 3, "is_polar": true, "nearest_neighbours_Å": {"Cu–Si": 2.49, "Cu–Cu": 2.5}, "neighbours": {"Cu1": "8 Cu (2 at 2.50, 4 at 2.54 and 2 at 2.64 Å) and 4 Si (2 at 2.54 and 2 at 2.57 Å) [anticuboctahedron]", "Cu2": "3 Si (2 at 2.49 and 1 at 2.55 Å) and 9 Cu at 2.50 to 2.64 Å [anticuboctahedron]", "Si": "10 Cu at 2.49 to 2.57 Å and 2 Si at 2.64 Å [anticuboctahedron]"}, "lowest_mixture_of_other_formulas": [{"formula": "Cu4Si", "space_group": "P2_13", "share_of_atoms": 0.938, "formation_energy_eV_per_atom": -0.081, "structure_is_from": "our own calculations"}, {"formula": "Si", "share_of_atoms": 0.062}], "energy_above_that_mixture_meV_per_atom": 62}, "measured": ["Measured on Cu3Si (phase not stated): formation enthalpy -13.6 kJ/mol."], "structure": {"cell": {"a": 2.636, "b": 8.103, "c": 4.37}, "sites": [["Cu", "2a", 0, 0, 0], ["Cu", "4d", 0, 0.2455, 0.3454], ["Si", "2b", 0, 0.5, 0.004]], "relaxed_in": "r²SCAN", "before_relaxation": {"source": "a calculated one from the Alexandria database", "space_group": "Imm2", "cell": {"a": 2.695, "b": 8.194, "c": 4.393}, "sites": [["Cu", "2a", 0, 0, 0], ["Cu", "4d", 0, 0.2456, 0.35], ["Si", "2b", 0, 0.5, 0.0038]]}}, "notes_on_the_results": {"notes": ["Another structure of this formula, one built by analogy in space group Pmmn, lies 50 meV per atom below the crystal. That structure has a formation energy of −0.063 eV per atom and 11.6 Å³ per atom, and is listed with 8 atoms in its primitive cell. On its own mesh of k-points, that structure's gap is zero in r²SCAN.", "No lower state came from starting with parallel spins."]}, "run_times": {"relaxation_and_ground_state": ["The learned potential PET-MAD, first guess at the structure, which DFT may not use (4 atoms): 8 s on 4 vCPUs (Intel Xeon).", "r²SCAN single point, 4 runs (4 atoms): from 8 s (192 k-points, spin-polarised) to 13 s (800 k-points, spin-polarised, light settings) on 4 vCPUs (AMD EPYC), summing to 40 s.", "r²SCAN relaxation (4 atoms, 960 k-points, 6 steps): 20 s on 4 vCPUs (AMD EPYC).", "r²SCAN relaxation (4 atoms, 5,184 k-points, 8 steps): 28 s on 16 vCPUs (AMD EPYC).", "r²SCAN single point with band energies (4 atoms, 960 k-points, bands at 645 k-points): 16 s on 4 vCPUs (AMD EPYC).", "Together these used 13 vCPU-minutes."]}}